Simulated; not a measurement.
{"step": "CH3C(CH2)CH3* → CH3C(CH2)CH2* + H*", "covered_by": "tmm*, 2 in the cell, or 1.9 a nm²", "abbreviations": {"tmm": "trimethylenemethane, C4H6"}, "face": "RuAl(100)", "about": "Part of a network of reactions for the thermal atomic layer deposition of RuAl on itself. The slab was cut from the crystal at rev-vdW-DF2's lattice (a = 2.993 Å), and is 8.8 Å thick, with its lowest 57% of atoms held and Al outermost. In rev-vdW-DF2 it had the lowest surface energy of 8 endings of 5 low-index faces that aren't polar, each in its smallest cell, at chemical potentials midway between those of the film's equilibria with its two neighbouring solids. In rev-vdW-DF2's tests of this slab with Cl, CO and an adatom, a finer k-mesh than the energies' moved an energy of adsorption by up to 0.02 eV (0.9%), a wider cell (where the site was the same) by 0.02 eV (0.9%), and more held layers by 0.02 eV (1.2%), where the percentages are of those energies' mean size.", "method": "Plane-wave PAW DFT in our DFT code. rev-vdW-DF2 made the structures and vibrations, from starts that learned potentials proposed, and r²SCAN+rVV10, optB88-vdW and RPBE are single points on those structures. optB88-vdW is close kin to rev-vdW-DF2, so their agreement shows little. RPBE has no dispersion, so it binds large fragments too weakly, to the slab and to each other. A star marks what is adsorbed. Energies are electronic, with no zero-point energy unless they say so. PET-MAD ran with D3 dispersion. The slab is Al48Ru36, with its lowest 48 atoms held, in a cell of 1.07 nm² by 27.5 Å, with a dipole correction. Its k-mesh is 2×2 shifted for structures and 3×3 for energies, which are extrapolated from a Gaussian smearing of 0.2 eV. Each energy had a search for lower electronic states. rev-vdW-DF2's also tested for a magnet, and the other methods have spin only where it found one. In a bond or a structure the slab's atoms are marked (s) and the layer's (l), and z is from the slab's highest atom under the layer alone. Atoms count as bonded within 1.22 times the sum of their covalent radii plus 0.1 Å, and hollows of different stacking aren't told apart. Wavenumbers are with the slab held still, so by the reduced mass the stretch of a bond to one of its atoms is too low, by up to about half where that atom is much the lighter. The layer is held still too, so the stretch of a heavy atom's bond to one of its light atoms can be several times too low. The layer's copies are spectators, and whatever the equation names is added to them. Every structure has that same count, which stay whole on the slab but are arranged anew, and its energy is taken against the layer alone, as its own search arranged it, which needn't be the lowest way. What is added can squeeze the spectators into the rest of a small cell, which can cost more than on a wide face at this coverage. Only a metal atom that is added, bare or in a complex, may bond to spectators, and not if one of its ligands is their like. Any other bond to one counts as another species, and so as another step. Whether such a layer would form, or last at a process's temperature, isn't tested here. Each reactant and product is at its lowest found, in a cell of its own with the whole layer.", "the_layer_alone_in_rev-vdW-DF2": {"copies_by_their_bonds": {"C to 1 Al (×3)": 2}}, "search": "The learned potential PET-MAD began 18 scans and 40 guesses with the bonds half made, tried tops in 112 further arrangements of the spectators, and refined the lowest. DFT tried 3 of its lowest paths, and a lower one may exist. Moves between sites, of the spectators too, are taken to be faster than the step.", "known_errors": ["Against 15 barriers of small molecules on Ru, Rh, Ir and NiAl, derived from measurements (three are those of functionals that match molecular beams, one of them RPBE), the mean absolute error was 0.41 eV (46% of the mean size) in rev-vdW-DF2, 0.50 (55%) in r²SCAN+rVV10, 0.35 (39%) in optB88-vdW and 0.16 (18%) in RPBE. On average rev-vdW-DF2 put the 7 from the gas 0.56 eV (77%) too low, the 5 splittings on the surface 0.29 eV (31%) too low and the 3 recombinations 0.28 eV (22%) too high. In rev-vdW-DF2, 29 differences between them of over 0.2 eV (0.87 on average) were 58% off, and 86% had the right sign. So rev-vdW-DF2 missed our pass mark (0.2 eV and 25%, with differences under 50% off and 85% right in sign). RPBE met it. Trends between faces are barely tested. No measured case had a halogen, a precursor or a large ligand, or was on Mo or a silicide.", "That check is of clean faces. Among spectators only two values were checked, water's binding among O on Ru and CO's barrier to burning among O on Rh (with 0.44 of a layer, against the measured 0.5), and the mean absolute error was 0.18 eV (20% of the mean size) in rev-vdW-DF2, 0.33 (37%) in r²SCAN+rVV10, 0.18 (21%) in optB88-vdW and 0.27 (30%) in RPBE. These are too few for a pass.", "A lower arrangement may exist. A fragment that is no step's reactant has seldom had such a start.", "Of 161 random states and tops on covered faces, a search twice as long from another seed found one lower by over 0.1 eV for 29 (18%), by 1.12 eV at most, and only a higher one for 25. It found one for 1 of the 2 that had none.", "In 14 random cases with no spin in the narrower cells, VASP's r²SCAN+rVV10 gave the saddles' heights over their two ends within 0.008 eV of this program's on average (1.0% of their mean size), and 0.04 eV at worst."], "outcome": "The top is a saddle that was converged on DFT's forces, with a negative curvature along its mode. DFT relaxations from its two sides gave the structures before and after it. Those could stop at 0.05 eV/Å, so either may be a shelf and no true minimum.", "top_above_the_reactants_eV": {"covered": {"rev-vdW-DF2": 1.0, "r²SCAN+rVV10": 1.09, "optB88-vdW": 1.0, "RPBE": 1.04, "range": "0.09 eV, 9% of their mean size (0.09 eV without RPBE)"}, "clean": {"rev-vdW-DF2": 1.08, "r²SCAN+rVV10": 1.17, "optB88-vdW": 1.08, "RPBE": 1.09}}, "top_above_the_free_molecule_eV": {"covered": {"rev-vdW-DF2": 0.28, "r²SCAN+rVV10": 0.49, "optB88-vdW": 0.14, "RPBE": 1.44, "range": "1.30 eV, 221% of their mean size (0.35 eV without RPBE)", "signs": "agree"}, "clean": {"rev-vdW-DF2": 0.25, "r²SCAN+rVV10": 0.51, "optB88-vdW": 0.15, "RPBE": 1.08}}, "top_above_the_products_eV": {"covered": {"rev-vdW-DF2": 1.32, "r²SCAN+rVV10": 1.43, "optB88-vdW": 1.36, "RPBE": 1.39, "range": "0.11 eV, 8% of their mean size (0.11 eV without RPBE)"}, "clean": {"rev-vdW-DF2": 1.31, "r²SCAN+rVV10": 1.42, "optB88-vdW": 1.33, "RPBE": 1.35}}, "reaction_energy_eV": {"covered": {"rev-vdW-DF2": -0.32, "r²SCAN+rVV10": -0.34, "optB88-vdW": -0.37, "RPBE": -0.35, "range": "0.05 eV, 14% of their mean size (0.05 eV without RPBE)", "signs": "agree"}, "clean": {"rev-vdW-DF2": -0.23, "r²SCAN+rVV10": -0.25, "optB88-vdW": -0.26, "RPBE": -0.26}}, "rise_of_the_top_from_the_clean_face_eV": {"rev-vdW-DF2": 0.03, "r²SCAN+rVV10": -0.03, "optB88-vdW": -0.01, "RPBE": 0.36, "range": "0.39 eV, 363% of their mean size (0.06 eV without RPBE)", "signs": "too near zero to tell"}, "rates": {"about": "By transition-state theory, at kT/h over the highest in free energy of the top and the two sides, with no tunnelling, diffusion or count of equivalent paths. Where two fragments meet, a constant is per site, and is to be multiplied by both coverages. The adsorbate's atoms vibrate harmonically on a rigid slab, with imaginary modes and those under 50 cm⁻¹ raised to that, which understates the entropy of what is loosely bound. They leave out the layer's own vibrations and the entropy of its arrangements.", "°C": [200, 300, 400], "forward": {"rev-vdW-DF2_zero_point_change_to_the_top_eV": -0.14, "rev-vdW-DF2_prefactor_over_the_top_at_300_°C_per_s": "5.9e+12", "log10_rate_constant_per_s": {"rev-vdW-DF2": [3.5, 5.2, 6.3], "r²SCAN+rVV10": [2.6, 4.4, 5.7], "optB88-vdW": [3.5, 5.2, 6.4], "RPBE": [3.1, 4.8, 6.1], "range": [0.9, 0.8, 0.7], "range_without_RPBE": [0.9, 0.8, 0.7]}}, "backward": {"rev-vdW-DF2_zero_point_change_to_the_top_eV": -0.04, "rev-vdW-DF2_prefactor_over_the_top_at_300_°C_per_s": "4.3e+12", "log10_rate_constant_per_s": {"rev-vdW-DF2": [-1.1, 1.3, 3.0], "r²SCAN+rVV10": [-2.2, 0.4, 2.2], "optB88-vdW": [-1.5, 1.0, 2.7], "RPBE": [-1.8, 0.7, 2.5], "range": [1.1, 0.9, 0.8], "range_without_RPBE": [1.1, 0.9, 0.8]}}, "from_the_gas": {"about": "Of an ideal gas that is trapped at every collision, and then either leaves or takes this step, on 15 sites a nm². It assumes a free way to where the path begins, which may be a ready hole in the layer, so the real chance may be orders of magnitude lower.", "collisions_per_site_and_s_at_10_Pa": [11000.0, 9800.0, 9000.0], "log10_chance_per_collision_if_the_way_in_is_free": {"rev-vdW-DF2": [-6.8, -6.4, -6.1], "r²SCAN+rVV10": [-8.9, -8.2, -7.6], "optB88-vdW": [-5.3, -5.1, -5.0], "RPBE": [-19.1, -16.6, -14.7], "range": [13.8, 11.5, 9.7], "range_without_RPBE": [3.6, 3.1, 2.6]}}}, "in_rev-vdW-DF2": {"apart": {"CH3C(CH2)CH3*": "C to 1 Al (×2)", "CH3C(CH2)CH2*": "C to 1 Al (×2)", "H*": "H to 1 Al"}, "along_the_path": {"before": {"eV_against_the_top_on_the_structures_mesh": -1.01, "parting_C5–H8_Å": 1.11, "bonded": "C to 1 Al (×2)"}, "top": {"eV_against_the_top_on_the_structures_mesh": 0.0, "parting_C5–H8_Å": 1.69, "bonded": "C to 1 Al (×2); H to 1 Al"}, "after": {"eV_against_the_top_on_the_structures_mesh": -1.01, "parting_C5–H8_Å": 2.94, "bonded": "C to 1 Al (×2); H to 1 Al"}}, "at_the_top": {"bonds_to_the_slab_Å": {"C1–Al(s)": [2.05], "C4–Al(s)": [2.54], "H8–Al(s)": [1.7]}, "own_bonds_Å": {"C1–C4": 1.51, "C4–C5": 1.4, "C4–C9": 1.52}, "bader_charge_e": -1.43, "bader_charges_e": {"C1": -0.6, "C4": -0.22, "C5": -0.04, "C9": 0.02}, "work_function_eV": {"the_layer_alone": 3.76, "with_it": 3.88}, "wavenumbers_cm-1": "722i 97 116 137 184 266 288 348 384 418 496 533 581 780 874 885 979 981 1012 1033 1080 1227 1323 1337 1383 1399 1422 1439 1541 2849 2884 2900 2948 2993 3013 3097", "to_the_nearest_spectators_Å": ["H11–H(l) 2.16", "H7–H(l) 2.40"], "structure_Å": "C1 0.00 0.00 1.99; H2 0.90 0.47 2.43; H3 -0.14 -0.96 2.51; C4 -1.20 0.88 2.22; C5 -1.02 2.20 2.65; H6 -0.03 2.52 2.99; H7 -1.86 2.74 3.10; H8 -0.80 3.45 1.54; C9 -2.47 0.18 2.68; H10 -2.30 -0.27 3.68; H11 -3.33 0.87 2.76; H12 -2.76 -0.65 2.01; Al(s) 0.34 -0.32 0.00; Al(s) -2.08 1.27 -0.12; Al(s) -0.52 3.80 -0.10; H(l) -5.20 -0.13 2.39; H(l) -3.64 4.12 2.28"}}, "notes": ["In RPBE the reactant lies above the free molecule at this structure, so barriers and rates from that state mean little there."], "doubts": ["The barrier to getting through the layer from the gas has no estimate here, and may be what limits this step."], "run_times": ["a search for a fragment's layers with the learned potential PET-MAD (144 atoms): 2,945 s on 16 vCPUs (AMD EPYC).", "anneals by molecular dynamics, and relaxations with a learned potential, and not DFT (104 atoms): 141 s on one shared H100.", "relaxations with a learned potential, and not DFT (104 atoms): 1 s on one shared H100.", "rev-vdW-DF2 relaxation of a slab in our DFT code, 5 runs (104 atoms): 52 to 89 s each on 16 vCPUs (AMD EPYC).", "rev-vdW-DF2 single point on a slab in our DFT code, with a search for lower electronic states, 3 runs (104 to 116 atoms): 30 to 391 s each on 16 vCPUs (AMD EPYC, Intel Xeon).", "a search for a fragment's poses with the learned potential PET-MAD (96 atoms): 457 s on 16 vCPUs (AMD EPYC).", "a search for a step's saddles with the learned potential PET-MAD, 2 runs (96 to 116 atoms): 993 to 1,283 s each on 16 vCPUs (AMD EPYC, Intel Xeon).", "a search for a fragment's poses among spectators with the learned potential PET-MAD (116 atoms): 323 s on 16 vCPUs (Intel Xeon).", "rev-vdW-DF2 search for a saddle and its ends in our DFT code, with the learned potential PET-MAD choosing the steps (116 atoms): 1,047 s on 16 vCPUs (AMD EPYC).", "r²SCAN+rVV10 single point on a slab in our DFT code, with a search for lower electronic states, 2 runs (104 to 116 atoms): 132 to 136 s each on 16 vCPUs (AMD EPYC).", "optB88-vdW single point on a slab in our DFT code, with a search for lower electronic states, 2 runs (104 to 116 atoms): 57 to 66 s each on 16 vCPUs (AMD EPYC, Intel Xeon).", "RPBE single point on a slab in our DFT code, with a search for lower electronic states, 2 runs (104 to 116 atoms): 49 to 55 s each on 16 vCPUs (AMD EPYC, Intel Xeon).", "rev-vdW-DF2 force constants of an adsorbate by finite differences in our DFT code, 2 runs (116 atoms): 616 to 1,730 s each on 16 vCPUs (AMD EPYC, Intel Xeon)."]}